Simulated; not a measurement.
{"formula": "C26H26F6N8O6Si", "space_group": "P-1", "property": "spin–orbit splittings at the band edges", "method": {"name": "r²SCAN with spin–orbit coupling", "program": "dft", "known_error": "In our tests on 11 semiconductors with no atom heavier than tellurium, r²SCAN's split-off energies were typically 5% under the measured ones (in Carrier and Wei, arXiv:cond-mat/0403409), while its gaps are usually too narrow, and its spin splittings have had only one test against measurement (Sakano et al., arXiv:1205.3005)."}, "notes": ["The bands, and so the gap, were made self-consistent with spin–orbit coupling, with no atom moved.", "The crystal has an inversion, which with time reversal keeps every level twofold, so no band's spins are split.", "Coordinates of k are in the reciprocal axes of the conventional cell.", "The remaining notes are on the crystal's structure and ground state.", "In a crystal of molecules, the gap in r²SCAN+rVV10 was typically 35 to 45% narrower than by G₀W₀ in our tests."], "structure": {"cell": {"a": 6.304, "b": 7.644, "c": 14.89, "alpha": 105.18, "beta": 99.74, "gamma": 93.71}, "sites": [["Si", "1a", 0, 0, 0], ["C", "2i", 0.0886, 0.7698, 0.4483], ["C", "2i", 0.0848, 0.2143, 0.3911], ["C", "2i", 0.1245, 0.8716, 0.6165], ["C", "2i", 0.1189, 0.3156, 0.5606], ["C", "2i", 0.2123, 0.8629, 0.5369], ["C", "2i", 0.2052, 0.3096, 0.4811], ["C", "2i", 0.2671, 0.4938, 0.8882], ["C", "2i", 0.36, 0.2795, 0.3003], ["C", "2i", 0.3865, 0.7143, 0.8048], ["C", "2i", 0.4166, 0.5478, 0.8398], ["C", "2i", 0.3994, 0.7134, 0.145], ["C", "2i", 0.4148, 0.5578, 0.1763], ["C", "2i", 0.4475, 0.2388, 0.9029], ["O", "2i", 0.0511, 0.697, 0.286], ["O", "2i", 0.3547, 0.8437, 0.3715], ["O", "2i", 0.4678, 0.4085, 0.3614], ["N", "2i", 0.1709, 0.7697, 0.3642], ["N", "2i", 0.1654, 0.1953, 0.3087], ["N", "2i", 0.2872, 0.3438, 0.918], ["N", "2i", 0.4219, 0.2051, 0.2163], ["H", "2i", 0.0792, 0.1051, 0.249], ["H", "2i", 0.1328, 0.5693, 0.9051], ["H", "2i", 0.2172, 0.9481, 0.6856], ["H", "2i", 0.1775, 0.3057, 0.9554], ["H", "2i", 0.2155, 0.3845, 0.6296], ["H", "2i", 0.2615, 0.6747, 0.7402], ["H", "2i", 0.2691, 0.7963, 0.1579], ["H", "2i", 0.3264, 0.8171, 0.8575], ["H", "2i", 0.2939, 0.5205, 0.2136], ["H", "2i", 0.3721, 0.9303, 0.5427], ["H", "2i", 0.3657, 0.3758, 0.4887], ["H", "2i", 0.3167, 0.1171, 0.162], ["H", "2i", 0.4479, 0.1236, 0.932], ["F", "2i", -0.0027, 0.0028, 0.1143], ["F", "2i", 0.0399, 0.2332, 0.0314], ["F", "2i", 0.2697, -0.0044, 0.0198]], "relaxed_in": "r²SCAN+rVV10", "starting_structure": "a measured one from the Crystallography Open Database"}, "values": {"r²SCAN_gap_without_the_coupling_eV": 2.17, "r²SCAN_gap_with_the_coupling_eV": 2.17, "valence_top_at": "Γ", "conduction_bottom_at": "zone-boundary point k = (0.5, −0.5, 0)", "valence_spin_splitting_meV": 0, "valence_spin_splitting_coefficient_α_eV_Å": 0, "conduction_spin_splitting_meV": 0, "conduction_spin_splitting_coefficient_α_eV_Å": 0}, "ground_state": {"method": "r²SCAN+rVV10", "program": "dft", "energy_above_hull_meV_per_atom": 267, "magnetic_order": "none"}, "notes_on_the_results": {"notes": ["Without the coupling, the conduction edge at the zone-boundary point k = (0.5, −0.5, 0) has three levels within 282 meV. With it, the second pair of levels there lies 273 meV higher than the first, and the third 282 meV higher. The closest fit to one threefold level has a split-off energy of 1.0 meV. That doesn't count as a value, since unrelated levels can fit so small an energy by chance.", "Without the coupling, the valence edge isn't a threefold level that lies clear of the other bands, so it gets no split-off energy."]}, "run_times": {"this_property": ["r²SCAN single point, 2 runs (73 atoms): 15 s (18 k-points) and 58 s (60 k-points) on 16 vCPUs (Intel Xeon).", "r²SCAN single point with band energies, 2 runs (73 atoms, 18 k-points): 22 s (bands at 52 k-points) and 41 s (bands at 37 k-points) on 16 vCPUs (Intel Xeon).", "r²SCAN+SOC single point with band energies (73 atoms, 18 k-points, with a search for the band edges over many further k-points): 42 s on 16 vCPUs (Intel Xeon).", "Together these used 47 vCPU-minutes."]}}